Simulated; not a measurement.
{"material": "amorphous B₂O₃ on monolayer WS₂", "family": "amorphous insulators on monolayer channels", "design": {"channel": "WS2", "host": "B", "guest": null, "share": 0.4, "nitrogen": 0}, "what": "one periodic stack of amorphous B₂O₃ and monolayer WS₂, with two interfaces", "formula": "W12B58H8O91S24", "method": "A stack is periodic, with one perfect trigonal prismatic sheet of 12 formula units between the two faces of a film of the insulator. The film was melted and quenched alone by the learned potential PET-MAD, with every mass set to 25 u, and four hydrogens on each face, which extra anions balance (two H₂O in an oxide). Restraints kept it within 21 Å, the anions apart, and each hydrogen on an anion near its face. That potential, with D3's dispersion, laid the sheet on the film and set the stack's height. Then r²SCAN+rVV10 relaxed its atoms for up to about eight steps at Γ, and r²SCAN at one other k-point lined up the sheet and the film's middle by the potentials at their atoms. The insulator's edges are medians over 6 cells of the glass alone, which PET-MAD quenched and r²SCAN relaxed. They are from PBE0 with 1/ε∞ of exact exchange, in one snapshot of PET-MAD's zero-point and 300 K vibrations. The sheet is cut from the 2H crystal, as r²SCAN+rVV10 relaxes that. Its edges are the free sheet's in HSE06, each moved as spin–orbit coupling moves r²SCAN's. The code is our DFT code, but for the crystal, the spin–orbit shifts and the glass's ε∞, which are VASP's. VASP is version 6.6.1, in our patched build r9 for the channel, and its unpatched build for the permittivity. Stacks and cells of the glass are tested by their structures, with limits of our own, and those that fail are left out of the means. A stack fails if its film flew apart in the melt, if its film is polarised, if it holds a molecule of N₂, or if it partly crystallised. A cell of the glass fails for either of the last two reasons, and also counts as partly crystallised if neighbouring cations' bond-order vectors q₆ overlap by over 0.5 on average. One with a bond between two anions is also run in r²SCAN on 2×2×2 k-points, and fails unless it has a gap of at least 0.5 eV there. Any that fail several tests are counted under only one. The method's own check against measurements was made without these tests. A film counts as polarised if its ions' formal charges, such as −2 for O, add up to a dipole of over 15 e Å, or if its potential varies by over 1 eV with depth. That potential is r²SCAN's at the atoms, less the bulk glass's, averaged over each of six layers 3 Å deep, and without the part that the two surfaces share in the median of this design's films. In 2 of the 6 cells of the glass that count, the relaxation stopped with a force of over 0.1 eV/Å left. The largest is 0.24 eV/Å. In 1 of the 6 cells of the glass that count, the conduction edge passes over a different number of empty levels in the snapshot than at rest, so its shift with the vibrations is partly a change of level.", "check_against_measurements": {"summary": "This method failed its check, against 20 barriers for holes by photoemission on MoS₂ and WS₂ of one or more layers. A change of insulator was 1.31 eV off (root mean square), where 0.5 was allowed and predicting no change gives 1.28. The values were 1.0 eV off, and the worst, one each of TiO₂ and ZnO, 2.5 eV. Three changes of channel on silica were 0.95 eV off, against 0.57. Six conduction edges by internal photoemission were from 0.4 eV too low to 1.4 eV too high. These figures are from before hydrogen was tethered to the anions in the melt. The channel's gap, which the barrier for electrons subtracts, is unchecked, as are the density, the permittivity and the bonds.", "properties": {}}, "caveats": ["A stack has a gap if r²SCAN gives it over 0.3 eV at its one k-point. The others are averaged in, and the mean is unsound if they are the majority.", "By our own rule, a cell is partly crystallised if its cations' strongest Bragg peak is over half a perfect crystal's. Glassy ones have 0.15 to 0.4 of it, and some lie between.", "The hybrid's gaps of these glasses can miss those of real films by about 2 eV either way. Silica's is 9.9 eV against a measured 8.9 (Afanas'ev and Stesmans, 2000).", "The quick quench leaves defects in some films, such as molecules of water, or silicon with under four anions."], "caution": "Some of these results are doubtful; see the notes after them.", "this_stack": {"electron_barrier_ev": 3.155, "hole_barrier_ev": 5.139, "r2scan_gap_at_one_k_point_ev": 2.502}, "mean_of_all_stacks": {"electron_barrier_ev": 3.292, "hole_barrier_ev": 5.002, "percent_with_a_gap": 100.0}, "stacks_in_the_mean": "9 of 16", "partly_crystallised": false, "strongest_bragg_peak_of_the_cations": 0.186, "closest_pair_across_without_hydrogen": {"atoms": "S–O", "angstrom": 3.07}, "hydrogens_on_no_anion": 0, "oxygens_with_two_or_more_hydrogens": 0, "quench_ps": 14.7, "structure_from_learned_potential": {"lattice_angstrom": [[10.97, 0.0, 0.0], [-5.485, 9.5, 0.0], [0.0, 0.0, 28.255]], "sites_fractional": [["W", 0.1629, 0.6438, 0.0474], ["S", 0.8293, 0.3099, 0.9923], ["S", 0.8294, 0.3105, 0.103], ["W", 0.33, 0.9774, 0.0475], ["S", 0.9964, 0.6446, 0.9922], ["S", 0.9965, 0.6442, 0.1028], ["W", 0.1632, 0.1438, 0.0474], ["S", 0.8303, 0.8116, 0.9926], ["S", 0.8301, 0.8102, 0.1034], ["W", 0.3303, 0.4775, 0.0468], ["S", 0.9959, 0.143, 0.9927], ["S", 0.9977, 0.1448, 0.1033], ["W", 0.4957, 0.8094, 0.0478], ["S", 0.1628, 0.477, 0.992], ["S", 0.1644, 0.4776, 0.1026], ["W", 0.4971, 0.3104, 0.047], ["S", 0.1631, 0.9774, 0.9921], ["S", 0.1636, 0.9782, 0.1028], ["W", 0.6637, 0.6438, 0.0475], ["S", 0.3299, 0.31, 0.9916], ["S", 0.3306, 0.3113, 0.1015], ["W", 0.8304, 0.9769, 0.0484], ["S", 0.4974, 0.6446, 0.9918], ["S", 0.4962, 0.6429, 0.1025], ["W", 0.6627, 0.1436, 0.0478], ["S", 0.3305, 0.8109, 0.9921], ["S", 0.3292, 0.8103, 0.1028], ["W", 0.8297, 0.4774, 0.0474], ["S", 0.4972, 0.1433, 0.9921], ["S", 0.4962, 0.1445, 0.1028], ["W", 0.9966, 0.8108, 0.0477], ["S", 0.6636, 0.4774, 0.9918], ["S", 0.6624, 0.4765, 0.1027], ["W", 0.9964, 0.3104, 0.0477], ["S", 0.6636, 0.9757, 0.9936], ["S", 0.662, 0.9766, 0.103], ["O", 0.2989, 0.3441, 0.5379], ["O", 0.7344, 0.8905, 0.7074], ["B", 0.4655, 0.1633, 0.667], ["O", 0.6731, 0.9598, 0.4933], ["O", 0.0932, 0.5526, 0.4054], ["B", 0.2388, 0.1458, 0.4281], ["O", 0.7063, 0.1274, 0.7988], ["B", 0.5828, 0.9394, 0.5297], ["O", 0.0389, 0.302, 0.796], ["B", 0.6926, 0.1761, 0.5739], ["O", 0.7654, 0.7219, 0.7467], ["B", 0.7354, 0.2494, 0.7745], ["B", 0.8243, 0.2905, 0.4343], ["O", 0.3598, 0.6377, 0.6508], ["B", 0.1573, 0.5761, 0.508], ["O", 0.5103, 0.672, 0.8418], ["O", 0.2463, 0.0003, 0.2375], ["B", 0.035, 0.3312, 0.4793], ["B", 0.621, 0.6406, 0.6269], ["O", 0.1919, 0.4539, 0.2766], ["O", 0.7158, 0.4947, 0.7239], ["O", 0.4773, 0.2918, 0.2096], ["O", 0.4467, 0.8811, 0.2127], ["O", 0.1865, 0.0554, 0.6059], ["B", 0.0594, 0.1913, 0.7893], ["O", 0.1254, 0.6789, 0.5178], ["B", 0.2449, 0.2895, 0.4943], ["O", 0.326, 0.8346, 0.6508], ["B", 0.9724, 0.5485, 0.4203], ["B", 0.0852, 0.0699, 0.5814], ["O", 0.082, 0.8575, 0.8331], ["O", 0.9751, 0.713, 0.3446], ["O", 0.2406, 0.4257, 0.6084], ["B", 0.6399, 0.9319, 0.695], ["O", 0.298, 0.071, 0.8174], ["O", 0.2884, 0.5998, 0.4978], ["B", 0.2017, 0.0658, 0.6538], ["B", 0.1692, 0.0523, 0.218], ["B", 0.3237, 0.9787, 0.4383], ["B", 0.383, 0.0839, 0.8552], ["O", 0.5805, 0.274, 0.3817], ["B", 0.8592, 0.3509, 0.6251], ["O", 0.3017, 0.2254, 0.4678], ["B", 0.213, 0.3237, 0.5759], ["O", 0.4509, 0.2065, 0.8801], ["O", 0.75, 0.6404, 0.3117], ["O", 0.9708, 0.9419, 0.887], ["O", 0.9727, 0.6729, 0.427], ["B", 0.7516, 0.0338, 0.8841], ["O", 0.459, 0.0451, 0.4229], ["O", 0.7116, 0.0371, 0.2101], ["B", 0.2083, 0.5842, 0.284], ["O", 0.869, 0.3543, 0.7656], ["O", 0.0915, 0.4565, 0.7299], ["O", 0.6361, 0.6612, 0.6743], ["O", 0.1787, 0.6204, 0.327], ["O", 0.1977, 0.2612, 0.3111], ["B", 0.8928, 0.716, 0.3085], ["O", 0.0737, 0.1527, 0.7449], ["O", 0.6129, 0.0386, 0.5625], ["B", 0.7703, 0.6438, 0.5608], ["O", 0.5471, 0.4462, 0.343], ["B", 0.7646, 0.7862, 0.4042], ["O", 0.6982, 0.5015, 0.552], ["O", 0.8512, 0.4265, 0.4279], ["B", 0.6385, 0.352, 0.721], ["O", 0.2604, 0.6857, 0.2494], ["O", 0.8761, 0.7011, 0.8756], ["O", 0.5057, 0.7377, 0.4609], ["B", 0.1348, 0.5249, 0.3637], ["B", 0.3597, 0.3021, 0.2059], ["B", 0.4645, 0.9365, 0.6491], ["O", 0.9182, 0.2579, 0.4525], ["O", 0.7327, 0.8749, 0.4268], ["O", 0.1231, 0.9644, 0.7586], ["O", 0.4611, 0.6764, 0.218], ["B", 0.3645, 0.5396, 0.6226], ["O", 0.0241, 0.9766, 0.2133], ["O", 0.0627, 0.1137, 0.8273], ["B", 0.2482, 0.2178, 0.3483], ["O", 0.1286, 0.2861, 0.4765], ["B", 0.1681, 0.9696, 0.8041], ["O", 0.1327, 0.6104, 0.665], ["O", 0.0864, 0.0229, 0.6818], ["O", 0.6771, 0.0947, 0.8997], ["B", 0.7543, 0.595, 0.7578], ["O", 0.6978, 0.1792, 0.4228], ["B", 0.7143, 0.7572, 0.7077], ["B", 0.9537, 0.7409, 0.3903], ["O", 0.2308, 0.019, 0.4234], ["O", 0.1332, 0.4004, 0.3577], ["B", 0.7661, 0.6122, 0.8476], ["O", 0.3305, 0.1293, 0.6753], ["O", 0.5699, 0.2962, 0.6797], ["O", 0.7361, 0.7004, 0.5978], ["O", 0.2805, 0.863, 0.4666], ["O", 0.9043, 0.8317, 0.3983], ["O", 0.6107, 0.0052, 0.7282], ["O", 0.0911, 0.1972, 0.5813], ["O", 0.4026, 0.9745, 0.8667], ["O", 0.5769, 0.873, 0.797], ["B", 0.9777, 0.0565, 0.8657], ["O", 0.9375, 0.3765, 0.6651], ["B", 0.5741, 0.167, 0.4086], ["B", 0.9253, 0.8716, 0.2402], ["O", 0.5032, 0.0756, 0.6463], ["O", 0.1158, 0.8895, 0.5131], ["B", 1.0, 0.3688, 0.7631], ["B", 0.1711, 0.8088, 0.4988], ["B", 0.4162, 0.7193, 0.4975], ["B", 0.4747, 0.5581, 0.2136], ["B", 0.6358, 0.8574, 0.4597], ["B", 0.3844, 0.7386, 0.2262], ["O", 0.7959, 0.2165, 0.6074], ["O", 0.6055, 0.5756, 0.2177], ["B", 0.5895, 0.8151, 0.8379], ["B", 0.5149, 0.5594, 0.8603], ["O", 0.4578, 0.8137, 0.5342], ["O", 0.6624, 0.6554, 0.3879], ["O", 0.3921, 0.4397, 0.8722], ["O", 0.679, 0.8924, 0.8735], ["B", 0.9913, 0.8563, 0.5346], ["B", 0.6311, 0.0013, 0.7758], ["O", 0.2291, 0.1867, 0.2016], ["B", 0.0538, 0.4822, 0.6859], ["O", 0.0473, 0.4406, 0.5068], ["B", 0.7333, 0.4091, 0.5696], ["O", 0.1883, 0.192, 0.3917], ["O", 0.362, 0.43, 0.2047], ["O", 0.5711, 0.9037, 0.6532], ["B", 0.4987, 0.3092, 0.3556], ["O", 0.9815, 0.9611, 0.557], ["O", 0.895, 0.1092, 0.8816], ["B", 0.0963, 0.0463, 0.7297], ["O", 0.6633, 0.2724, 0.5537], ["B", 0.2724, 0.6918, 0.6557], ["B", 0.5831, 0.9632, 0.2103], ["B", 0.9808, 0.8347, 0.8644], ["O", 0.8351, 0.4501, 0.6045], ["O", 0.6338, 0.5523, 0.8666], ["O", 0.3674, 0.2093, 0.3412], ["B", 0.6567, 0.5798, 0.3488], ["O", 0.79, 0.845, 0.2394], ["B", 0.1708, 0.3684, 0.3151], ["O", 0.49, 0.5547, 0.6085], ["O", 0.9602, 0.7921, 0.2689], ["O", 0.8787, 0.7241, 0.531], ["O", 0.6267, 0.2631, 0.7578], ["O", 0.7841, 0.5751, 0.8031], ["H", 0.1903, 0.9064, 0.2499], ["H", 0.5601, 0.3841, 0.213], ["H", 0.7784, 0.9187, 0.2241], ["H", 0.6755, 0.6717, 0.2272], ["H", 0.7338, 0.1936, 0.9064], ["H", 0.3097, 0.4475, 0.8668], ["H", 0.4827, 0.006, 0.8877], ["H", 0.4263, 0.277, 0.8718]]}, "structure_after_r2scan": {"lattice_angstrom": [[10.97, 0.0, 0.0], [-5.485, 9.5, 0.0], [0.0, 0.0, 28.255]], "sites_fractional": [["W", 0.1888, 0.6368, 0.0468], ["S", 0.8559, 0.3044, 0.9922], ["S", 0.8559, 0.3036, 0.1027], ["W", 0.3553, 0.9702, 0.0472], ["S", 0.0218, 0.637, 0.9915], ["S", 0.0227, 0.6371, 0.1026], ["W", 0.1888, 0.137, 0.0471], ["S", 0.8558, 0.8036, 0.9913], ["S", 0.8552, 0.8033, 0.1025], ["W", 0.3555, 0.4704, 0.0466], ["S", 0.0227, 0.1369, 0.9914], ["S", 0.022, 0.1368, 0.1026], ["W", 0.5222, 0.8034, 0.0467], ["S", 0.1886, 0.4701, 0.9911], ["S", 0.1891, 0.4704, 0.1023], ["W", 0.5223, 0.3036, 0.0471], ["S", 0.189, 0.9704, 0.9915], ["S", 0.1887, 0.9705, 0.1028], ["W", 0.6889, 0.6367, 0.0468], ["S", 0.3557, 0.3032, 0.9913], ["S", 0.3557, 0.3043, 0.1021], ["W", 0.8559, 0.9702, 0.0469], ["S", 0.5226, 0.6371, 0.991], ["S", 0.5221, 0.6367, 0.1022], ["W", 0.6885, 0.1367, 0.0473], ["S", 0.3555, 0.8041, 0.9913], ["S", 0.3556, 0.8032, 0.1024], ["W", 0.8555, 0.4707, 0.0473], ["S", 0.5213, 0.1365, 0.992], ["S", 0.5219, 0.1368, 0.103], ["W", 0.0223, 0.8037, 0.0471], ["S", 0.6888, 0.4698, 0.9913], ["S", 0.6886, 0.4705, 0.1027], ["W", 0.0227, 0.3036, 0.047], ["S", 0.6894, 0.9708, 0.9916], ["S", 0.6888, 0.9693, 0.1023], ["O", 0.2772, 0.3057, 0.5216], ["O", 0.7604, 0.904, 0.6989], ["B", 0.445, 0.1384, 0.6688], ["O", 0.6728, 0.925, 0.5029], ["O", 0.0531, 0.4724, 0.4174], ["B", 0.195, 0.0874, 0.4136], ["O", 0.7257, 0.1618, 0.7964], ["B", 0.5676, 0.9031, 0.5338], ["O", 0.0389, 0.3418, 0.797], ["B", 0.675, 0.134, 0.5787], ["O", 0.7764, 0.7241, 0.7359], ["B", 0.7422, 0.2777, 0.7712], ["B", 0.784, 0.271, 0.4577], ["O", 0.3693, 0.6303, 0.6268], ["B", 0.1581, 0.544, 0.5058], ["O", 0.4991, 0.7169, 0.8414], ["O", 0.2072, 0.047, 0.2589], ["B", 0.0075, 0.2925, 0.4863], ["B", 0.628, 0.6225, 0.6225], ["O", 0.2723, 0.5208, 0.2962], ["O", 0.6905, 0.4888, 0.7133], ["O", 0.4472, 0.3233, 0.2197], ["O", 0.4273, 0.9181, 0.2272], ["O", 0.1705, 0.0295, 0.6118], ["B", 0.0579, 0.2294, 0.7912], ["O", 0.1225, 0.6457, 0.5124], ["B", 0.2063, 0.2417, 0.4807], ["O", 0.3182, 0.81, 0.6438], ["B", 0.9511, 0.5079, 0.4266], ["B", 0.0799, 0.041, 0.5809], ["O", 0.1133, 0.9278, 0.842], ["O", 0.9528, 0.6876, 0.3359], ["O", 0.2532, 0.3996, 0.5956], ["B", 0.6649, 0.9481, 0.693], ["O", 0.312, 0.1341, 0.8118], ["O", 0.286, 0.5723, 0.4889], ["B", 0.186, 0.0559, 0.6592], ["B", 0.1378, 0.0843, 0.2273], ["B", 0.2996, 0.9436, 0.4306], ["B", 0.4075, 0.1487, 0.8467], ["O", 0.5922, 0.2672, 0.3863], ["B", 0.854, 0.3111, 0.6264], ["O", 0.2553, 0.1757, 0.4518], ["B", 0.2101, 0.2934, 0.5638], ["O", 0.4793, 0.2694, 0.8722], ["O", 0.7294, 0.6529, 0.3136], ["O", 0.9066, 0.932, 0.8656], ["O", 0.9738, 0.6388, 0.4169], ["B", 0.7373, 0.0771, 0.8849], ["O", 0.4319, 0.0314, 0.4151], ["O", 0.688, 0.0632, 0.2112], ["B", 0.2477, 0.6271, 0.3093], ["O", 0.8713, 0.3913, 0.7619], ["O", 0.0928, 0.4765, 0.7258], ["O", 0.635, 0.6732, 0.6664], ["O", 0.1808, 0.619, 0.3513], ["O", 0.2533, 0.3011, 0.3123], ["B", 0.8704, 0.7177, 0.3063], ["O", 0.0704, 0.1898, 0.7464], ["O", 0.5881, 0.9957, 0.5682], ["B", 0.7785, 0.6101, 0.5589], ["O", 0.5582, 0.4352, 0.3442], ["B", 0.7717, 0.7623, 0.4102], ["O", 0.7052, 0.468, 0.5503], ["O", 0.8289, 0.4096, 0.4465], ["B", 0.6195, 0.3458, 0.7146], ["O", 0.2909, 0.7424, 0.2813], ["O", 0.8936, 0.7187, 0.8411], ["O", 0.5132, 0.7195, 0.4599], ["B", 0.144, 0.5055, 0.3805], ["B", 0.3294, 0.329, 0.2098], ["B", 0.4532, 0.9153, 0.6513], ["O", 0.8684, 0.2249, 0.4751], ["O", 0.7551, 0.8515, 0.4392], ["O", 0.1128, 0.9995, 0.7634], ["O", 0.4061, 0.696, 0.216], ["B", 0.3737, 0.518, 0.6086], ["O", 0.9951, 0.0017, 0.2183], ["O", 0.0586, 0.152, 0.8293], ["B", 0.2559, 0.2068, 0.3438], ["O", 0.0829, 0.2354, 0.4687], ["B", 0.1799, 0.0236, 0.8065], ["O", 0.1369, 0.5728, 0.6485], ["O", 0.0792, 0.0518, 0.6849], ["O", 0.6862, 0.1589, 0.9013], ["B", 0.7272, 0.586, 0.7484], ["O", 0.6478, 0.1684, 0.4506], ["B", 0.727, 0.7662, 0.6985], ["B", 0.9483, 0.7106, 0.3832], ["O", 0.1914, 0.9614, 0.4148], ["O", 0.1903, 0.413, 0.3712], ["B", 0.7515, 0.6378, 0.8339], ["O", 0.3098, 0.093, 0.6815], ["O", 0.5425, 0.2781, 0.6757], ["O", 0.7485, 0.6685, 0.5965], ["O", 0.2712, 0.8307, 0.4592], ["O", 0.906, 0.8039, 0.3973], ["O", 0.6761, 0.0521, 0.7228], ["O", 0.0897, 0.1683, 0.5734], ["O", 0.4314, 0.0401, 0.8541], ["O", 0.6191, 0.9095, 0.7906], ["B", 0.9487, 0.071, 0.8593], ["O", 0.9433, 0.3444, 0.6635], ["B", 0.5541, 0.1566, 0.4171], ["B", 0.8964, 0.8933, 0.2442], ["O", 0.4901, 0.0545, 0.65], ["O", 0.1213, 0.8606, 0.512], ["B", 0.0014, 0.4018, 0.7613], ["B", 0.1701, 0.7775, 0.4941], ["B", 0.4116, 0.6932, 0.4929], ["B", 0.4292, 0.5823, 0.2174], ["B", 0.6461, 0.8321, 0.4668], ["B", 0.3717, 0.777, 0.2413], ["O", 0.7799, 0.1729, 0.6118], ["O", 0.5572, 0.6032, 0.2302], ["B", 0.5884, 0.859, 0.8361], ["B", 0.5229, 0.6154, 0.8589], ["O", 0.4384, 0.7815, 0.5308], ["O", 0.6617, 0.6349, 0.3946], ["O", 0.4122, 0.4867, 0.871], ["O", 0.6397, 0.9399, 0.8751], ["B", 0.9956, 0.8251, 0.5335], ["B", 0.6725, 0.04, 0.7709], ["O", 0.2014, 0.2094, 0.2044], ["B", 0.0575, 0.4664, 0.6787], ["O", 0.0582, 0.4081, 0.5156], ["B", 0.7291, 0.3713, 0.5709], ["O", 0.1485, 0.1273, 0.3741], ["O", 0.3262, 0.4531, 0.2036], ["O", 0.5559, 0.8838, 0.6623], ["B", 0.5093, 0.3013, 0.3599], ["O", 0.9826, 0.9263, 0.5566], ["O", 0.8788, 0.1299, 0.8802], ["B", 0.0889, 0.0795, 0.7326], ["O", 0.6524, 0.233, 0.5571], ["B", 0.2742, 0.6688, 0.6401], ["B", 0.5604, 0.9966, 0.217], ["B", 0.9716, 0.8596, 0.8494], ["O", 0.8307, 0.4108, 0.6056], ["O", 0.6572, 0.639, 0.8646], ["O", 0.3757, 0.1991, 0.35], ["B", 0.6517, 0.5728, 0.3517], ["O", 0.7622, 0.8698, 0.2453], ["B", 0.2386, 0.4104, 0.3266], ["O", 0.5011, 0.5263, 0.603], ["O", 0.9344, 0.8103, 0.2701], ["O", 0.885, 0.6912, 0.5285], ["O", 0.6241, 0.2694, 0.7524], ["O", 0.7058, 0.5502, 0.7949], ["H", 0.1486, 0.9522, 0.2705], ["H", 0.5267, 0.417, 0.2244], ["H", 0.7528, 0.9439, 0.229], ["H", 0.628, 0.6997, 0.2385], ["H", 0.7572, 0.2543, 0.9084], ["H", 0.3223, 0.4809, 0.867], ["H", 0.5055, 0.0689, 0.8774], ["H", 0.4474, 0.3367, 0.868]]}, "definitions": "The barrier for holes is the channel's valence edge less the insulator's, and that for electrons is the insulator's conduction edge less the channel's. By our own rule, the glass's valence edge passes over one filled level for every 20 anions, which in oxides usually puts it 0.2 to 0.7 eV under the highest, and with nitrogen can put it further. Its conduction edge passes over up to as many empty levels that are spread over fewer than ten atoms.", "notes_on_the_results": {"caveats": ["The barriers rest on the dipoles of the film's faces, which the potential and the assumed amount of hydrogen set, and the standard errors leave that out. The potential feels no long-range field, and nothing keeps a film unpolarised. So a stack's barriers are for the film's middle, between faces whose own can differ by up to 1 eV in the stacks that count. An insulator that is grown on a sheet may meet it quite differently, and its screening of the sheet's gap isn't included."]}, "run_times": ["r²SCAN and HSE06 on the channel in our DFT code, 2 runs (3 to 12 atoms): 22 to 28 s each on 16 vCPUs (AMD EPYC, Intel Xeon).", "melt, quench and vibrations of the glass with PET-MAD, 6 runs (130 atoms): 1,594 to 1,760 s each on 4 vCPUs (Intel Xeon).", "r²SCAN relaxation of the glass in our DFT code, 6 runs (130 atoms): 505 to 1,236 s each on 16 vCPUs (AMD EPYC, Intel Xeon).", "levels of the glass in our DFT code, once with HSE06 and twice with dielectric-dependent PBE0, 6 runs (130 atoms): 222 to 370 s each on 16 vCPUs (AMD EPYC, Intel Xeon).", "melt and quench of the film with PET-MAD, 16 runs (157 atoms): 2,784 to 7,481 s each on 4 vCPUs (AMD EPYC).", "relaxation of the sheet on the film with PET-MAD and D3, 16 runs (193 atoms): 373 to 783 s each on 4 vCPUs (AMD EPYC, Intel Xeon).", "r²SCAN+rVV10 relaxation of the stack in our DFT code, 16 runs (193 atoms): 59 to 143 s each on 16 vCPUs (AMD EPYC, Intel Xeon)."]}